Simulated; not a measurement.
{"formula": "Mg2Ti3O8", "space_group": "P6_3mc", "property": "elastic stiffness", "method": {"name": "r²SCAN, from the stresses under strains of about 1% with the atoms relaxed, at 0 K", "program": "dft", "known_error": "In our tests of r²SCAN on semiconductors and insulators without moments, the bulk modulus was typically 6% from the measured one (167 crystals), and the shear modulus 4%, mostly too high (57)."}, "notes": ["The constants are the independent ones, in Voigt's notation, with x along a and y in the plane of a and b.", "The first three moduli are a polycrystal's, as Hill's means of Reuss's and Voigt's bounds, and they give the sound speeds and the Debye temperature. The hydrostatic bulk modulus is a single crystal's, in the limit of zero pressure. The minimum conductivity is Cahill's estimate of what vibrations alone would carry in the same solid fully disordered, at high temperature, and isn't the crystal's.", "An elastically stable crystal can still have unstable vibrations.", "The remaining notes are on the crystal's structure and ground state.", "In a wide-gap oxide of Ti, V, Nb, Ta, Mo or W, the gap in r²SCAN is typically 0 to 15% below the measured edge of absorption, by our tests."], "caution": "The crystal's structure or ground state is in some doubt; see the notes after the results.", "values": {"bulk_modulus_GPa": 153, "shear_modulus_GPa": 69.7, "young_modulus_GPa": 181, "poisson_ratio": 0.3, "elastically_stable": true, "elastic_constants_GPa": {"C11": 342, "C12": 126, "C13": 84.0, "C33": 184, "C44": 41.8}, "density_g_per_cm3": 3.76, "hydrostatic_bulk_modulus_GPa": 144, "bulk_modulus_bounds_GPa": [144, 162], "shear_modulus_bounds_GPa": [62.7, 76.6], "universal_anisotropy_index": 1.2, "bulk_over_shear_modulus": 2.19, "young_moduli_along_x_y_z_GPa": [279, 279, 154], "linear_compressibilities_along_x_y_z_per_TPa": [1.39, 1.39, 4.17], "longitudinal_sound_speed_km_per_s": 8.09, "transverse_sound_speed_km_per_s": 4.31, "mean_sound_speed_km_per_s": 4.81, "debye_temperature_K": 646, "minimum_lattice_thermal_conductivity_W_per_m_K": 1.9}, "structure": {"cell": {"a": 5.915, "c": 9.341}, "sites": [["Mg", "2b", "1/3", "2/3", 0], ["Mg", "2b", "1/3", "2/3", 0.3931], ["Ti", "6c", 0.1628, 0.8372, 0.6726], ["O", "2a", 0, 0, 0.0649], ["O", "2b", "1/3", "2/3", 0.7856], ["O", "6c", 0.1634, 0.8366, 0.2713], ["O", "6c", 0.4811, 0.5189, 0.5503]], "relaxed_in": "r²SCAN", "starting_structure": "a calculated one from the Materials Project"}, "ground_state": {"method": "r²SCAN", "program": "dft", "energy_above_hull_meV_per_atom": 48, "magnetic_order": "none"}, "notes_on_the_results": {"notes": ["The remaining notes are on the crystal's structure and ground state.", "Learned potentials relaxed some other structures of this formula and put them higher, and DFT didn't calculate them, so one may still be lower."]}, "run_times": {"this_property": ["r²SCAN relaxation in a fixed cell for the elastic constants, 5 runs (26 atoms, 75 k-points): from 10 s (2 steps) to 37 s (7 steps) on 16 vCPUs (AMD EPYC), summing to 2.0 min."]}}